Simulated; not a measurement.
{"material": "MoTe₂ on GaSe", "family": "stacked monolayers of unlike semiconductors", "design": {"first": "GaSe", "second": "MoTe2"}, "method": "VASP, version 6.6.1. Each free sheet is relaxed in r²SCAN+rVV10 within its structure type, after a rough relaxation in PBEsol. Its band edges against the vacuum are HSE06's, plus the shift that spin–orbit coupling gives them in r²SCAN. A common cell of the two, strained by up to about 3% and relaxed in r²SCAN+rVV10, gives the binding energy, the spacing, and the dipole that joining makes, which is added to the free sheets' offsets.", "check_against_measurements": {"summary": "No barrier for electrons was scored against a measurement in this family. Five between dichalcogenides of Mo, W or Pt were missed by 0.07 eV on average (Baranowski 2017, Li 2021, Catanzaro 2023, Zhao 2024, Zhang 2025). The one that was found for another sheet, from MoS₂ into BN, is converted from two measurements for holes that disagree (Xing 2020, Huberich 2026), and the calculation is 1.3 eV under their mean. The barrier for holes failed its check, mostly through doubtful measurements that it missed by up to 2.8 eV, as from WSe₂ into SnS₂ (Zribi 2019). It was 0.4 to 0.5 eV too small into BN from three dichalcogenides (Ulstrup 2019, Sushko 2020, Magorrian 2022), and 0.4 too large from MoSe₂ into PbI₂ (Xiao 2020). From WS₂ into GaS it is 0.97 eV, against 0.58 for stoichiometric GaS and 0.92 for a sulphur-poor film (Lu 2021). The least change below is a guess from those misses. No binding energy was checked.", "properties": {"barrier for electrons": {"bar": "unchecked", "least_change_taken_as_resolved": "0.6 eV"}}, "failed": {"barrier for holes": "an error in a change of 1.12 eV, against a bar of 0.35 and 1.07 for predicting no change, mostly through three doubtful measurements among nine"}}, "no_result": "The search for the sheets' spacing did not settle.", "run_times": ["r²SCAN+rVV10 relaxation of a free sheet in VASP, on 9×9 k-points, 2 runs (3 to 4 atoms): 271 to 320 s each on 16 vCPUs (AMD EPYC, Intel Xeon).", "r²SCAN and HSE06 bands of a free sheet in VASP, on 12×12 k-points (4 atoms): 232 s on 16 vCPUs (AMD EPYC).", "r²SCAN bands of a free sheet with spin–orbit coupling in VASP, on 24×24 k-points (4 atoms): 278 s on 16 vCPUs (AMD EPYC).", "r²SCAN and HSE06 bands of a free sheet in VASP, on 18×18 k-points (3 atoms): 262 s on 16 vCPUs (Intel Xeon).", "r²SCAN bands of a free sheet with spin–orbit coupling in VASP, on 36×36 k-points (3 atoms): 440 s on 16 vCPUs (Intel Xeon).", "a step, with no result: 13,808 s on 60 vCPUs (AMD EPYC)."]}